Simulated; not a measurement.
{"formula": "Na3Th(PO4)(P2O7)", "space_group": "P-1", "property": "spin–orbit splittings at the band edges", "method": {"name": "r²SCAN with spin–orbit coupling", "program": "dft", "known_error": "In our tests on 11 semiconductors with no atom heavier than tellurium, r²SCAN's split-off energies were typically 5% under the measured ones (in Carrier and Wei, arXiv:cond-mat/0403409), while its gaps are usually too narrow, and its spin splittings have had only one test against measurement (Sakano et al., arXiv:1205.3005)."}, "notes": ["The bands, and so the gap, were made self-consistent with spin–orbit coupling, with no atom moved.", "The crystal has an inversion, which with time reversal keeps every level twofold, so no band's spins are split.", "Coordinates of k are in the reciprocal axes of the conventional cell.", "The remaining notes are on the crystal's structure and ground state.", "The gap in r²SCAN is typically 20 to 30% too narrow, by our tests."], "values": {"r²SCAN_gap_without_the_coupling_eV": 5.75, "r²SCAN_gap_with_the_coupling_eV": 5.69, "valence_top_at": "near k = (0.42, 0, 0.33)", "conduction_bottom_at": "near k = (−0.33, 0.08, 0.25)", "valence_spin_splitting_meV": 0, "valence_spin_splitting_coefficient_α_eV_Å": 0, "conduction_spin_splitting_meV": 0, "conduction_spin_splitting_coefficient_α_eV_Å": 0}, "structure": {"cell": {"a": 6.491, "b": 8.691, "c": 8.882, "alpha": 109.42, "beta": 93.3, "gamma": 103.71}, "sites": [["Na", "2i", 0.0972, 0.3209, 0.4363], ["Na", "2i", 0.1346, 0.5041, 0.8645], ["Na", "2i", 0.1931, 0.9085, 0.957], ["Th", "2i", 0.4255, 0.1655, 0.7114], ["P", "2i", 0.0943, 0.8837, 0.2953], ["P", "2i", 0.3546, 0.3623, 0.1294], ["P", "2i", 0.4022, 0.7213, 0.638], ["O", "2i", 0.0029, -0.0039, 0.7587], ["O", "2i", 0.093, 0.2382, 0.6659], ["O", "2i", 0.1228, 0.3583, 0.1066], ["O", "2i", 0.2008, 0.5986, 0.6473], ["O", "2i", 0.2081, 0.7801, 0.1656], ["O", "2i", 0.2723, 0.973, 0.4442], ["O", "2i", 0.3895, 0.3196, 0.2922], ["O", "2i", 0.4133, 0.2207, 0.9968], ["O", "2i", 0.413, 0.903, 0.7455], ["O", "2i", 0.4403, 0.7022, 0.4669], ["O", "2i", 0.4873, 0.4662, 0.8386]], "relaxed_in": "r²SCAN", "starting_structure": "a calculated one from the Materials Project"}, "ground_state": {"method": "r²SCAN", "program": "dft", "energy_above_hull_meV_per_atom": 0, "magnetic_order": "none"}, "notes_on_the_results": {"notes": ["Without the coupling, neither edge is a threefold level that lies clear of the other bands, so no split-off energy is given."]}, "run_times": {"this_property": ["r²SCAN+SOC single point with band energies (36 atoms, 36 k-points, with a search for the band edges over many further k-points): 37 s on 16 vCPUs (AMD EPYC)."]}}